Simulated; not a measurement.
{"material": "amorphous Ge₂₇Se₇₃", "nominal_atomic_percent": {"Ge": 27.0, "Se": 73.0}, "how_its_cells_were_made": "A learned potential (a NEP) cooled 6 melts of about 100 atoms (starting temperature 1200 K) at 0.7 K/ps, under 0.3 GPa, and another, PET-MAD, annealed them. VASP, in r²SCAN+rVV10 without spin, then relaxed each glass's atoms and volume at 0 K. The melts were cooled under a load, which was chosen to bring six trial glasses near their measured densities. So fast a quench leaves more disorder than a real glass has, and the composition may really crystallise or unmix.", "cells": 6, "density": {"method": "The volume that VASP's r²SCAN+rVV10 gave after the learned potential's quench.", "known_error": "It was about 4% under the measured density in 32 chalcogenide glasses and films.", "g_per_cm3": 4.1}, "thermal_conductivity": {"method": "Calculated by the harmonic theory of Allen and Feldman, in r²SCAN+rVV10 without spin, by our plane-wave PAW DFT code. That relaxed each cell's atoms again at its volume, to 0.003 eV/Å, and found its force constants by perturbation theory, at 300 eV and Γ. They were interpolated to 4×4×4 wavevectors, with the long-ranged forces of the Born charges. A mode's diffusivity sums its couplings to the others by the heat flux, and we gave that sum's delta function a Gaussian's standard deviation of 0.39 to 0.4 meV, which is four spacings of the lower half of the modes. The modes have Bose–Einstein statistics, and the structure is frozen at every temperature. Anharmonicity, the long free paths of sound waves, any electrons' heat and a film's interfaces are left out.", "known_error": "It usually reads low, and it failed its check on changes. For about 35 chalcogenide glasses and films at room temperature, it gave a median of about 0.75 of the measured value, and 0.6 to 1.15 for eight in ten. Most bulk selenides read about 0.7, as did Ge₂Sb₂Te₅, the best-measured film, while one laboratory's films and two Te-rich glasses mostly read high. It followed the changes among bulk Ge–Ga–Se glasses, but among like tellurides it did worse than assuming none. Other temperatures are unchecked, and many such glasses soften or crystallise below 600 K.", "numerical_tests": "In tests on about ten chalcogenide cells, another k-point moved the value at 300 K by up to 4%, and the recommended 500 eV by about 1% at most. Leaving out the Born charges' forces lowered it by 2 to 6%. VASP's force constants, with our own sum, gave 7% more in one cell. Twice the atoms moved GeSe₂'s by −1 ± 3%.", "cautions": ["Some of these results are doubtful; see the notes after them."], "at_300_k_w_per_m_k": 0.14, "its_standard_error_over_the_cells": 0.003, "by_cell_at_300_k_w_per_m_k": {"1": 0.136, "2": 0.146, "3": 0.138, "4": 0.149, "5": 0.139, "6": 0.133}, "thermal_diffusivity_at_300_k_mm2_per_s": 0.113, "by_temperature_w_per_m_k": {"100 K": 0.122, "150 K": 0.132, "200 K": 0.136, "250 K": 0.139, "300 K": 0.14, "400 K": 0.142, "500 K": 0.142, "600 K": 0.143}, "notes_on_the_results": {"cautions": ["In cell 1, some interpolated modes away from Γ are imaginary, and are left out."]}}, "minimum_thermal_conductivity": {"method": "Cahill and Pohl's formula, for comparison, with the speeds of sound from Voigt's averages of VASP's r²SCAN+rVV10 elastic constants. For those a learned potential proposed how the ions follow a strain.", "known_error": "It reads high. For about 35 chalcogenides, the value at 300 K was a median 1.3 times the measured one, and 1.1 to 2.1 for eight in ten. Such cells' Young's moduli average about 14% under the measured ones, so the speeds are probably a little low.", "longitudinal_and_transverse_speeds_km_per_s": [2.11, 1.16], "at_300_k_w_per_m_k": 0.25, "at_high_temperature_w_per_m_k": 0.25}, "thermodynamics": {"method": "Our harmonic sums over the same r²SCAN+rVV10 modes of our DFT code, at constant volume.", "known_error": "They weren't checked against measurements. They leave out anharmonicity, expansion, the glass transition and the configurational entropy.", "heat_capacity_j_per_g_k": {"100 K": 0.215, "150 K": 0.26, "200 K": 0.284, "250 K": 0.296, "300 K": 0.304, "400 K": 0.312, "500 K": 0.316, "600 K": 0.318}, "vibrational_entropy_at_300_k_j_per_k_and_mole_of_atoms": 40.2, "zero_point_energy_mev_per_atom": 28.5}, "vibrations": {"method": "Our sums over the same harmonic r²SCAN+rVV10 modes and Allen–Feldman diffusivities of our DFT code, with the cells pooled. A participation ratio is 1 where all atoms share a mode's energy equally.", "known_error": "They weren't checked against measurements. In four cells of various glasses, VASP's wavenumbers agreed within about 5 cm⁻¹ (root mean square). So small a cell describes the lowest band poorly, and overstates a localised mode's participation ratio.", "columns": ["per cent of the modes", "their mean diffusivity in mm²/s", "per cent of the conductivity at 300 K", "their mean participation ratio at Γ", "per cent of the infrared intensity at Γ, by the Born charges of every cell"], "by_wavenumber_per_cm": {"0 to 20": [3.0, 0.423, 12.0, 0.37, 0.1], "20 to 40": [8.2, 0.275, 21.2, 0.46, 0.3], "40 to 60": [9.4, 0.203, 18.0, 0.45, 0.7], "60 to 80": [10.6, 0.153, 15.2, 0.45, 1.3], "80 to 100": [10.4, 0.122, 11.8, 0.43, 2.4], "100 to 120": [8.2, 0.083, 6.3, 0.39, 2.8], "120 to 140": [5.8, 0.059, 3.1, 0.3, 1.8], "140 to 160": [1.9, 0.019, 0.3, 0.17, 0.7], "160 to 180": [0.4, 0.003, 0.0, 0.1, 0.2], "180 to 200": [5.2, 0.013, 0.6, 0.12, 1.7], "200 to 220": [3.9, 0.012, 0.4, 0.11, 1.8], "220 to 240": [2.6, 0.005, 0.1, 0.06, 4.4], "240 to 260": [6.7, 0.047, 2.7, 0.17, 38.5], "260 to 280": [9.3, 0.053, 4.1, 0.22, 21.8], "280 to 300": [7.5, 0.041, 2.5, 0.19, 11.9], "300 to 320": [5.9, 0.035, 1.6, 0.17, 8.2], "320 to 340": [0.9, 0.017, 0.1, 0.08, 1.4]}}, "dielectric_response": {"method": "Perturbation theory in r²SCAN+rVV10 by our DFT code, on one shifted k-point, with the ions' part from the harmonic modes at Γ. One soft mode can dominate that part in a cell, so these are medians over every cell.", "known_error": "These weren't checked against measurements, and defect levels in a quenched cell's gap can inflate them. In 99 chalcogenide cells the electronic constant was a median 6% above that of a method in VASP, and the static one 9%.", "electronic_dielectric_constant": 5.88, "static_dielectric_constant": 7.63, "mean_born_charges_e": {"Ge": 2.37, "Se": -0.88}}, "run_times": ["r²SCAN+rVV10 relaxation, perturbation theory with a field and Allen–Feldman sums in our DFT code, 6 runs (100 atoms): 792 to 1,289 s each on 16 vCPUs (AMD EPYC)."]}